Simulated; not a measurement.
{"material": "amorphous SiO₂/largely crystalline HfO₂ with an oxide layer of 75% Ge and 25% Sc", "family": "dipole layers between amorphous silica and largely crystalline hafnia", "design": {"dopant": "Ge", "codopant": "Sc", "share": 25}, "added_cations_1e14_per_cm2": {"Ge": 5.44, "Sc": 1.81}, "method": "Learned potentials made this structure. NEP89 quenched the two films, and PET-MAD relaxed them, and then, with every mass set to 25 u, melted the middle of the stack at 5000 K, held it at 3200 K for 4.5 ps, cooled it to 1400 K in 9 ps and then to 100 K, and relaxed it. r²SCAN at 500 eV (PAW, Γ point, dipole correction) then relaxed it for up to 12 steps, towards 0.12 eV/Å. Atoms tagged 0 stayed where the potentials put them, and those tagged 2 moved as one body. The undoped stacks' and crystalline oxides' values were calculated beforehand in the DFT code, with the same PAW files. A threshold shift is the vacuum step of a blank, which is the same stack with a layer of HfO₂, less this stack's.", "check_against_measurements": "This method missed its check: for six elements, differences between mean shifts were 0.32 V off, where 0.25 was allowed and predicting no change gives 0.44. That supports a large change's direction, and not its size. The other quantities are unchecked. No measured shift was compared for Ge. Measured with Sc alone, in other stacks: −0.05 V for a whole film of its oxide, with fixed charge taken out (Adachi et al., ECS Transactions 11(4), 157, 2007).", "limits": "There is no silicon channel, gate metal or fixed charge, and the layer was put at the interface by hand. The potentials have no explicit long-range electrostatics. PET-MAD's energies favour large dipoles more than r²SCAN's do, so it probably exaggerates differences between layers. The slab's free faces can set its gap. The melt's height is fixed by an assumed volume for each oxide, which the added thickness mostly repeats.", "note": "This is one small glass. Its step scatters from glass to glass by 0.6 to 1.2 V, depending on the layer, so only the mean of many is a prediction. A state's shares are as the DFT code divides it among the atoms, and another division would give other shares.", "zero_of_the_shifts": "The blank only adds HfO₂ to HfO₂, which should shift nothing, yet its vacuum step lies 0.26 ± 0.05 V from that of the stack with no layer, for an unknown cause. So the zero of these shifts is unsure by about that much, and those from the blank were mostly more negative than the measured ones. This layer's mean shift is negative from the blank and positive from the stack with no layer, so the calculation doesn't show which way it moves a threshold.", "threshold_shift_of_all_cells_V": {"mean": -0.176, "standard_error": 0.079, "cells": 125, "mean_from_the_stack_with_no_layer": 0.093}, "r2SCAN": {"vacuum_step_hafnia_less_silica_eV": -1.606, "slab_gap_eV": 4.174, "highest_filled_state_shares": {"O": 0.96, "Si": 0.0, "Hf": 0.03, "Sc": 0.0, "Ge": 0.02}, "lowest_empty_state_shares": {"O": 0.54, "Si": 0.03, "Hf": 0.08, "Sc": 0.1, "Ge": 0.25}, "threshold_shift_V": 0.63, "largest_force_left_eV_per_angstrom": 0.105, "dopants": {"Ge": {"effective_coordination_number": 3.95, "oxygen_bond_angstrom": 1.761, "share_of_its_oxygens_on_Si": 0.38, "share_of_its_oxygens_on_Hf": 0.38}, "Sc": {"effective_coordination_number": 3.98, "oxygen_bond_angstrom": 2.022, "share_of_its_oxygens_on_Si": 0.22, "share_of_its_oxygens_on_Hf": 0.56}}, "Si_O_Si_bridges": 43, "oxygens_on_one_Si": 11, "O_O_bonds": 0}, "structure_from_the_learned_potentials": {"cell_angstrom": [10.5, 10.5, 29.0], "elements": "O O O O O O Si O Si Si Si O O O O O Si Si Si O O O O O O Si Si Si O O O Si O O O O Si O O O O Si O O O O Si Si O O Si Si O O Si O O O O O Si Si Si Si O O O Si O O O Si O O Hf O O Hf O Hf O O O Hf O Hf O O O O Hf O Hf Hf Hf Hf O O O O O O Hf O O O Hf O Hf O O O O Hf O O Hf Hf O O O Hf O O Hf O Hf O O O Hf Hf O O O Hf Hf O O O O Hf O O O O Sc O O O O O Sc Ge O O O O O Ge O Ge Ge Ge O O Ge", "tags": "10111001101101000101001001100010000101111001000010001111001111100101010121112212222122111221211121121122211112112222121221122112211122122111222111111111111111111111111", "positions_angstrom": [[7.964, 2.554, 9.926], [5.072, 6.774, 6.441], [5.738, 5.877, 9.812], [8.261, 4.384, 11.807], [1.336, 8.306, 11.728], [7.881, 7.636, 6.104], [1.552, 8.604, 6.446], [8.144, 9.236, 12.169], [4.162, 5.584, 9.741], [4.148, 9.952, 6.279], [9.694, 1.234, 13.278], [3.442, 6.849, 10.474], [2.979, 3.093, 6.348], [3.799, 2.156, 12.224], [3.766, 5.393, 8.171], [9.77, 1.144, 8.536], [4.413, 2.364, 6.58], [6.935, 9.731, 11.149], [8.202, 1.289, 8.94], [3.957, 4.226, 10.599], [1.189, 4.68, 7.93], [5.832, 3.13, 6.272], [2.706, 10.302, 11.976], [2.469, 7.542, 7.311], [9.342, 5.638, 5.383], [1.938, 6.944, 11.127], [4.117, 0.599, 11.833], [9.357, 4.074, 5.83], [6.7, 7.83, 8.296], [0.802, 9.751, 7.31], [1.068, 6.634, 9.808], [0.252, 5.694, 8.791], [4.373, 0.968, 5.732], [9.897, 6.681, 7.791], [2.63, 5.498, 5.848], [8.099, 6.652, 10.168], [3.447, 0.871, 8.733], [8.403, 1.775, 12.434], [0.766, 9.981, 9.952], [6.114, 3.064, 11.773], [10.385, 8.33, 13.904], [7.42, 2.819, 6.552], [1.883, 1.278, 8.55], [4.331, 4.482, 13.238], [0.444, 3.66, 5.742], [4.423, 2.023, 8.168], [1.805, 4.212, 6.473], [0.62, 0.262, 8.549], [5.704, 10.458, 11.987], [3.784, 10.035, 7.872], [9.432, 7.019, 6.25], [6.34, 7.835, 6.718], [6.189, 8.364, 10.712], [9.876, 4.87, 9.887], [6.662, 7.177, 9.742], [9.56, 6.552, 12.185], [8.34, 2.939, 5.144], [7.462, 1.465, 7.485], [4.258, 1.553, 16.242], [4.071, 0.641, 10.183], [4.572, 3.523, 11.932], [8.959, 5.593, 11.018], [7.478, 7.885, 15.768], [3.541, 6.37, 6.896], [8.438, 3.956, 7.228], [7.581, 0.039, 9.864], [2.795, 9.296, 5.574], [7.692, 2.914, 11.486], [5.598, 9.187, 6.154], [0.182, 0.372, 12.3], [0.24, 7.899, 5.707], [1.237, 9.906, 11.499], [7.723, 3.11, 21.838], [0.871, 8.732, 16.391], [2.584, 6.497, 19.634], [8.361, 4.687, 16.766], [7.722, 10.111, 21.839], [3.884, 1.356, 22.336], [2.356, 2.628, 14.963], [1.219, 6.605, 23.431], [7.766, 1.358, 23.796], [10.251, 6.607, 22.037], [10.25, 3.107, 22.039], [7.705, 2.995, 19.695], [2.514, 4.856, 23.807], [1.219, 3.105, 23.431], [3.229, 8.335, 20.242], [9.369, 2.946, 18.473], [8.904, 1.267, 20.21], [7.766, 4.858, 23.794], [6.474, 3.105, 23.425], [8.919, 8.342, 16.296], [9.136, 4.856, 22.323], [2.513, 3.234, 19.75], [2.448, 7.335, 16.481], [7.464, 10.064, 19.663], [0.073, 1.356, 23.851], [1.326, 1.586, 19.631], [6.403, 1.366, 19.939], [5.327, 1.355, 23.856], [6.583, 5.072, 18.972], [1.217, 4.709, 19.336], [1.22, 10.105, 23.431], [0.072, 4.857, 23.853], [2.473, 6.609, 21.849], [3.756, 6.986, 17.979], [9.998, 4.797, 18.038], [9.104, 6.605, 18.377], [5.013, 1.398, 18.346], [10.249, 10.106, 22.04], [10.324, 2.578, 13.986], [3.781, 1.417, 20.153], [4.997, 10.106, 22.044], [6.473, 6.605, 23.424], [2.514, 1.359, 23.808], [5.326, 8.355, 23.856], [5.291, 8.596, 17.53], [9.136, 1.356, 22.324], [1.18, 6.963, 18.123], [2.471, 3.11, 21.848], [7.724, 6.61, 21.838], [7.635, 6.64, 19.742], [0.799, 9.711, 18.927], [2.514, 8.358, 23.805], [3.886, 8.356, 22.334], [8.877, 8.402, 20.153], [9.993, 8.376, 18.032], [5.326, 4.856, 23.856], [7.766, 8.357, 23.793], [8.82, 4.812, 20.205], [2.534, 10.217, 19.737], [10.233, 1.086, 18.547], [0.072, 8.355, 23.853], [4.997, 3.106, 22.044], [3.848, 8.617, 15.918], [6.473, 10.105, 23.426], [9.137, 8.356, 22.323], [8.874, 10.128, 18.192], [3.619, 3.131, 18.101], [6.343, 8.227, 19.404], [4.998, 6.605, 22.042], [3.884, 4.855, 22.335], [2.471, 10.112, 21.849], [3.673, 4.921, 20.242], [2.816, 5.759, 15.237], [7.665, 7.345, 14.219], [3.714, 3.713, 16.204], [4.238, 0.307, 13.822], [1.715, 0.003, 14.686], [9.378, 0.235, 14.554], [6.563, 2.809, 17.916], [5.404, 4.585, 16.138], [4.96, 8.972, 14.201], [8.906, 7.902, 13.079], [6.631, 7.045, 16.895], [0.654, 4.192, 16.46], [3.806, 10.107, 18.233], [4.259, 7.379, 13.379], [6.359, 9.091, 15.624], [6.71, 4.534, 17.249], [2.003, 5.904, 12.401], [0.197, 9.639, 15.021], [0.63, 2.712, 15.531], [3.139, 0.978, 14.998], [6.262, 10.318, 17.966], [0.362, 1.409, 16.663], [3.364, 5.924, 13.523]]}, "structure_after_r2SCAN": {"cell_angstrom": [10.5, 10.5, 29.0], "elements": "O O O O O O Si O Si Si Si O O O O O Si Si Si O O O O O O Si Si Si O O O Si O O O O Si O O O O Si O O O O Si Si O O Si Si O O Si O O O O O Si Si Si Si O O O Si O O O Si O O Hf O O Hf O Hf O O O Hf O Hf O O O O Hf O Hf Hf Hf Hf O O O O O O Hf O O O Hf O Hf O O O O Hf O O Hf Hf O O O Hf O O Hf O Hf O O O Hf Hf O O O Hf Hf O O O O Hf O O O O Sc O O O O O Sc Ge O O O O O Ge O Ge Ge Ge O O Ge", "tags": "10111001101101000101001001100010000101111001000010001111001111100101010121112212222122111221211121121122211112112222121221122112211122122111222111111111111111111111111", "positions_angstrom": [[7.933, 2.574, 9.885], [5.072, 6.774, 6.441], [5.741, 5.864, 9.805], [8.24, 4.382, 11.784], [1.351, 8.326, 11.707], [7.881, 7.636, 6.104], [1.552, 8.604, 6.446], [8.144, 9.236, 12.115], [4.158, 5.616, 9.73], [4.148, 9.952, 6.279], [9.602, 1.262, 13.17], [3.453, 6.914, 10.412], [2.979, 3.093, 6.348], [3.749, 2.189, 12.17], [3.766, 5.393, 8.171], [9.77, 1.144, 8.536], [4.413, 2.364, 6.58], [6.922, 9.722, 11.116], [8.202, 1.289, 8.94], [3.895, 4.28, 10.594], [1.189, 4.68, 7.93], [5.832, 3.13, 6.272], [2.617, 10.4, 11.879], [2.469, 7.542, 7.311], [9.342, 5.638, 5.383], [1.95, 6.983, 11.071], [4.078, 0.619, 11.819], [9.357, 4.074, 5.83], [6.7, 7.83, 8.296], [0.802, 9.751, 7.31], [1.066, 6.66, 9.774], [0.252, 5.694, 8.791], [4.373, 0.968, 5.732], [9.897, 6.681, 7.791], [2.63, 5.498, 5.848], [8.106, 6.643, 10.16], [3.447, 0.871, 8.733], [8.28, 1.757, 12.361], [0.71, 9.927, 9.91], [6.058, 3.106, 11.709], [10.382, 8.396, 13.818], [7.42, 2.819, 6.552], [1.883, 1.278, 8.55], [4.288, 4.49, 13.23], [0.444, 3.66, 5.742], [4.423, 2.023, 8.168], [1.805, 4.212, 6.473], [0.62, 0.262, 8.549], [5.678, 10.414, 11.977], [3.784, 10.035, 7.872], [9.432, 7.019, 6.25], [6.34, 7.835, 6.718], [6.184, 8.347, 10.698], [9.893, 4.86, 9.887], [6.668, 7.161, 9.735], [9.585, 6.537, 12.164], [8.34, 2.939, 5.144], [7.462, 1.465, 7.485], [4.212, 1.689, 16.016], [4.109, 0.64, 10.167], [4.521, 3.554, 11.901], [8.966, 5.58, 11.006], [7.462, 7.969, 15.644], [3.541, 6.37, 6.896], [8.438, 3.956, 7.228], [7.566, 0.039, 9.841], [2.795, 9.296, 5.574], [7.63, 2.938, 11.435], [5.598, 9.187, 6.154], [0.078, 0.381, 12.201], [0.24, 7.899, 5.707], [1.173, 9.917, 11.455], [7.584, 3.278, 21.631], [0.846, 8.912, 16.295], [2.517, 6.667, 19.436], [8.265, 4.853, 16.568], [7.583, 10.279, 21.632], [3.745, 1.524, 22.129], [2.272, 2.727, 14.767], [1.08, 6.773, 23.224], [7.627, 1.526, 23.589], [10.112, 6.775, 21.83], [10.111, 3.275, 21.832], [7.584, 3.185, 19.478], [2.374, 5.024, 23.6], [1.08, 3.273, 23.224], [3.14, 8.508, 20.047], [9.261, 3.109, 18.275], [8.79, 1.433, 20.006], [7.627, 5.025, 23.587], [6.334, 3.272, 23.218], [8.899, 8.468, 16.145], [8.997, 5.024, 22.116], [2.424, 3.399, 19.526], [2.414, 7.506, 16.316], [7.368, 10.244, 19.452], [-0.066, 1.523, 23.644], [1.24, 1.756, 19.416], [6.296, 1.539, 19.727], [5.188, 1.522, 23.65], [6.491, 5.201, 18.784], [1.127, 4.846, 19.095], [1.08, 10.272, 23.224], [-0.067, 5.025, 23.646], [2.334, 6.777, 21.642], [3.712, 7.17, 17.807], [9.918, 4.929, 17.794], [9.066, 6.739, 18.219], [4.916, 1.559, 18.138], [10.11, 10.273, 21.833], [10.234, 2.636, 13.8], [3.685, 1.583, 19.942], [4.858, 10.273, 21.837], [6.334, 6.772, 23.218], [2.375, 1.527, 23.601], [5.187, 8.522, 23.649], [5.232, 8.759, 17.336], [8.997, 1.524, 22.117], [1.139, 7.131, 17.958], [2.332, 3.278, 21.641], [7.585, 6.777, 21.631], [7.542, 6.794, 19.524], [0.691, 9.88, 18.8], [2.375, 8.526, 23.598], [3.746, 8.523, 22.127], [8.777, 8.56, 19.95], [9.929, 8.523, 17.905], [5.187, 5.023, 23.649], [7.626, 8.525, 23.586], [8.691, 4.97, 20.022], [2.447, 10.387, 19.531], [10.134, 1.25, 18.366], [-0.067, 8.522, 23.646], [4.858, 3.273, 21.837], [3.827, 8.738, 15.7], [6.334, 10.272, 23.219], [8.998, 8.523, 22.116], [8.79, 10.283, 17.998], [3.528, 3.28, 17.867], [6.258, 8.403, 19.214], [4.859, 6.772, 21.835], [3.745, 5.023, 22.128], [2.332, 10.279, 21.642], [3.575, 5.077, 20.035], [2.764, 5.885, 15.126], [7.656, 7.358, 14.129], [3.665, 3.836, 15.962], [4.164, 0.339, 13.686], [1.639, 0.109, 14.527], [9.296, 0.3, 14.464], [6.46, 2.974, 17.69], [5.316, 4.791, 15.933], [5.009, 9.037, 13.983], [8.916, 7.906, 13.012], [6.614, 7.18, 16.802], [0.543, 4.334, 16.209], [3.714, 10.264, 18.017], [4.314, 7.395, 13.246], [6.355, 9.179, 15.448], [6.614, 4.704, 17.042], [2.015, 5.924, 12.322], [0.134, 9.738, 14.912], [0.554, 2.831, 15.327], [3.058, 1.078, 14.826], [6.18, 10.489, 17.751], [0.298, 1.562, 16.496], [3.369, 5.98, 13.437]]}, "run_times": ["melt and quench of 2 cells with the learned potential PET-MAD, 64 runs (167 atoms): 2,068 to 11,118 s each on 4 vCPUs (AMD EPYC, Intel Xeon).", "r²SCAN relaxation, 128 runs (167 atoms): 99 to 1,210 s each on 16 vCPUs (AMD EPYC, Intel Xeon).", "HSE06 single point, 4 runs (167 atoms): 429 to 736 s each on 16 vCPUs (AMD EPYC)."]}